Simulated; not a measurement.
{"formula": "TbRu2CP", "space_group": "Cmcm", "property": "electric field gradients and quadrupole couplings", "method": {"name": "r²SCAN", "program": "our DFT code", "known_error": "In our tests on 74 crystals, 83 quadrupole couplings of various elements lay typically 10% from the measured ones, and within 25% four times in five, though small ones can be far off."}, "notes": ["The gradients are for atoms at rest. Vzz is the tensor's principal value of largest size. A coupling is the size of eQVzz/h, for the isotope's tabulated quadrupole moment Q (Stone, IAEA, INDC(NDS)-0833, 2021).", "In our tests on five metals of lanthanides with 4f in the core, each relaxed in both codes, our DFT code's and VASP's gradients at atoms other than the lanthanide and Pt differed by up to a quarter, and small ones and their asymmetries by more.", "Any hyperfine field from the 4f moments of Tb is left out.", "The remaining notes are on the crystal's structure and ground state.", "Tb is calculated as trivalent, with its 4f electrons held in the core, so their moment and levels are left out. Its PAW file is pslibrary's, regenerated with an added f projector that was set by agreement with VASP."], "caution": "Some of these results are doubtful; see the notes after them.", "values": {"sites": {"Tb": {"Vzz_1e21_V_per_m2": null}, "Ru": {"Vzz_1e21_V_per_m2": 5.09, "asymmetry": 0.87, "Vzz_axis": "towards a neighbouring C", "isotope": "101Ru", "quadrupole_coupling_size_MHz": 56.6, "highest_NQR_line_MHz": 15.3}, "C": {"Vzz_1e21_V_per_m2": -2.84, "asymmetry": 0.38}, "P": {"Vzz_1e21_V_per_m2": 0.86, "asymmetry": 0.4}}}, "structure": {"cell": {"a": 3.784, "b": 10.955, "c": 7.037}, "sites": [["Tb", "4c", 0, 0.4554, 0.25], ["Ru", "8f", 0, 0.1657, 0.0535], ["C", "4a", 0, 0, 0], ["P", "4c", 0, 0.7308, 0.25]], "relaxed_in": "r²SCAN", "starting_structure": "a calculated one from the Materials Project"}, "ground_state": {"method": "r²SCAN", "program": "our DFT code", "energy_above_hull_meV_per_atom": 0, "magnetic_order_without_4f_moments": "none"}, "notes_on_the_results": {"notes": ["In 10²¹ V/m², Vzz comes out as +7.97 (asymmetry 0.03) at Tb. That isn't given as a value, since the 4f electrons are frozen as a round shell, which leaves out their own gradient.", "By Löwdin's projections, Ru's d orbitals hold 7.31 electrons, and dxy + dx²−y² − (dxz + dyz)/2 − dz² is +0.38, with z along the axis of Vzz. These counts move charge from anions to cations, so they compare only between sites with like neighbours, and to about 0.03 electron. A positive imbalance makes Vzz more positive, but uneven p orbitals, which aren't counted, often outweigh it.", "At C and P, a coarser mesh of k-points may change the gradient by up to a quarter, or by 0.04 × 10²¹ V/m² where it is small.", "Where the asymmetry is near 1, Vzz's sign and axis say little."]}, "run_times": {"this_property": ["Our DFT code, r²SCAN single point with electric field gradients, 2 runs (10 atoms): 11 s (1,344 k-points) and 16 s (2,688 k-points) on 16 vCPUs (AMD EPYC).", "Our DFT code, r²SCAN single point (10 atoms, 600 k-points): 26 s on 4 vCPUs (AMD EPYC).", "Together these used 8.9 vCPU-minutes."]}}